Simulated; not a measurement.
{"formula": "Y2MnO2Se2", "space_group": "C2/m", "property": "effective masses", "method": {"name": "r²SCAN without spin–orbit coupling or phonons, as the bare bands' conductivity masses, averaged over each edge's carriers at 300 K", "program": "The DFT code and BoltzTraP2 26.3.1", "known_error": "We have no test on magnets, whose masses depend strongly on the functional."}, "notes": ["A carrier's mass is the harmonic mean over directions.", "The distance to the next band is the least at one k-point, among the states within 0.1 eV of the edge.", "The masses are averaged over magnetic domains.", "The moments are held in their order, which a real crystal may have lost at 300 K. Another order, even of nearly the same energy, can halve or double a heavy mass.", "The remaining notes are on the crystal's structure and ground state.", "r²SCAN can choose the wrong magnetic order, or give one to a crystal that really has none."], "caution": "The crystal's structure or ground state is in some doubt; see the notes after the results.", "structure": {"cell": {"a": 11.307, "b": 3.773, "c": 6.975, "beta": 122.05}, "sites": [["Y", "4i", 0.1912, 0, 0.7504], ["Mn", "2a", 0, 0, 0], ["O", "4i", 0.2007, 0, 0.0827], ["Se", "4i", 0.4332, 0, 0.6671]], "relaxed_in": "r²SCAN", "starting_structure": "a calculated one from the Alexandria database"}, "values": {"electron_mass_mₑ": 1.3, "electron_masses_by_direction_mₑ": {"at 9° from the normal to the bc plane": 1.2, "along b": 1.3, "at 9° from c": 1.4}, "electron_density_of_states_mass_mₑ": 2.0, "effective_density_of_conduction_states_at_300_K_per_cm3": 7.1e+19, "distance_to_the_next_conduction_band_of_its_spin_eV": 0.06, "hole_mass_mₑ": 1.5, "hole_masses_by_direction_mₑ": {"along c": 0.96, "along b": 1.2, "normal to the bc plane": 9.9}, "hole_density_of_states_mass_mₑ": 3.1, "effective_density_of_valence_states_at_300_K_per_cm3": 1.4e+20, "distance_to_the_next_valence_band_of_its_spin_eV": 0.93}, "ground_state": {"method": "r²SCAN", "program": "dft", "energy_above_hull_meV_per_atom": 72, "magnetic_order": "antiferromagnetic"}, "notes_on_the_results": {"notes": ["The magnetic cell is twice as large as the crystal's primitive cell. That folds the bands, so the next band can be the same one, brought from another wavevector.", "The remaining notes are on the crystal's structure and ground state.", "Another structure of this formula, one built by analogy with a form of Ce₂MnO₂Se₂, in space group P-4m2, lies 55 meV per atom below the crystal.", "Without a U, the gap in r²SCAN of a compound with moments on an open d shell can be several times too narrow."]}, "run_times": {"this_property": ["r²SCAN single point with band energies, 6 runs (14 atoms, 180 k-points, spin-polarised): from 16 s (bands at 106 k-points) to 98 s (bands at 320 k-points) on 16 vCPUs, summing to 5.5 min.", "BoltzTraP2, band interpolation and Boltzmann transport (14 atoms, 8 bands, 628 irreducible k-points): 14 s on 4 vCPUs (AMD EPYC).", "Together these used 89 vCPU-minutes."]}}